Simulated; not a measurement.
{"material": "amorphous Si₂₁Ge₈Te₅₂Se₁₉", "family": "selector and phase-change alloys", "design": {"base": "Te", "second": "Ge", "second_percent": 8, "third": "Se", "third_percent": 19, "fourth": "Si", "fourth_percent": 21}, "nominal_atomic_percent": {"Ge": 8.0, "Se": 19.0, "Si": 21.0, "Te": 52.0}, "method": "One cell of this glass, which learned potentials quenched from the melt and DFT then relaxed. One cell's values scatter about the glass's. The melts were cooled under a load, which was chosen to bring six trial glasses near their measured densities. So fast a quench leaves more disorder than a real glass has, and the composition may really crystallise or unmix. VASP then calculated the cells in r²SCAN+rVV10 at one k-point, without spin. A cell counts as relaxed if no force is over 0.15 eV/Å. A learned potential proposes how the ions follow a strain or a field, and directions in which it slides are pinned. That can leave one cell's modulus a fifth too high. The moduli are Voigt's averages, an upper bound. Neighbours are counted within 0.4 Å of the sum of their covalent radii but not across four-membered rings, and their means are over the atoms. The mean bond length averages each kind of bond's median. The formation energy is from the elements' crystals and molecules, whose runs had their own cutoff and k-meshes, with no correction. The electrons' responses are plain r²SCAN's. The spectrum is of independent electrons on a finer mesh, with the empty bands raised by HSE06's shift. Tauc's line is fitted where α is 100,000 to 400,000 per cm. The index is at 1550 nm, from that spectrum alone. The index leaves out the defects' absorption, below the Tauc gap or under 0.25 eV in r²SCAN. A nearly gapless cell's index can be a fifth from the others'.", "check_against_measurements": {"summary": "Against measurements on chalcogenide films and glasses, this method's mean error, and its root-mean-square error in a change, were: density 3% low and 4% (32 cases, and 1 with no value); Young's modulus 14% low and 20% (32 cases); index 7% high and 11% (18 cases); dielectric constant κ 4% high and 24% (8 cases, and 2 with no value); Tauc gap 22% low and 29% (27 cases). Over amorphous materials of all sorts, they were 1% high and 2% for 50 bond lengths, and 1% high and 13% for 53 coordination numbers. Between like materials the Tauc gap did no better than predicting no change. There were too few cases to judge dielectric constant κ. No formation energy or thermal conductivity was compared.", "properties": {"density": {"bar": "met", "least_change_taken_as_resolved": "10%"}, "Young's modulus": {"bar": "missed, with an error in a change of 20%, against a bar of 13% and 44% for predicting no change", "least_change_taken_as_resolved": "22%"}, "refractive index": {"bar": "missed, with an error in a change of 11%, against a bar of 3.5% and 22% for predicting no change", "least_change_taken_as_resolved": "13%"}, "mean bond length": {"bar": "missed, with an error in a change of 2.7% among films, against a bar of 2% and 22% for predicting no change", "least_change_taken_as_resolved": "4%"}, "mean coordination number": {"bar": "missed, with an error in a change of 13% (15% among films), against a bar of 10% and 69% for predicting no change", "least_change_taken_as_resolved": "17%"}}, "failed": {"Tauc gap, between like materials": "an error in a change of 29%, against a bar of 9% and 24% for predicting no change"}}, "atoms_in_the_cell": {"Ge": 8, "Se": 19, "Si": 21, "Te": 52}, "density_g_per_cm3": 4.482, "youngs_modulus_gpa": 13.876, "mean_coordination": 2.62, "mean_bond_length_angstrom": 2.52, "formation_energy_ev_per_atom": -0.07, "static_dielectric_constant": 10.988, "refractive_index": 3.055, "tauc_gap_ev": 0.735, "bulk_modulus_gpa": 12.583, "shear_modulus_gpa": 5.271, "electronic_dielectric_constant": 8.451, "hse06_gap_between_levels_at_gamma_ev": 1.089, "failures": [], "structure_from_the_learned_potential": {"cubic_cell_side_angstrom": 15.0, "positions_angstrom": {"Ge": [[7.972, 2.791, 12.887], [10.069, 14.186, 13.409], [12.963, 14.047, 10.994], [4.746, 10.565, 14.718], [6.671, 4.012, 3.967], [1.114, 13.722, 9.602], [2.034, 12.909, 6.337], [7.82, 14.035, 2.74]], "Se": [[10.759, 7.573, 2.957], [8.665, 8.728, 5.945], [5.209, 1.086, 10.302], [14.747, 12.209, 6.235], [12.571, 10.155, 0.69], [8.667, 0.472, 4.605], [13.299, 12.121, 12.403], [6.083, 12.597, 10.854], [14.76, 9.106, 3.588], [11.164, 10.811, 4.258], [12.361, 13.418, 8.764], [1.786, 5.936, 3.466], [6.902, 2.43, 7.35], [9.221, 10.448, 0.865], [5.33, 5.285, 2.35], [13.934, 6.557, 1.284], [14.482, 10.295, 9.307], [6.057, 14.039, 6.98], [6.296, 12.318, 0.234]], "Si": [[14.381, 12.407, 8.459], [1.14, 14.971, 3.17], [5.595, 6.856, 6.314], [1.153, 9.219, 14.891], [14.68, 6.813, 3.449], [14.31, 8.841, 1.374], [10.9, 9.752, 2.26], [6.777, 0.814, 5.724], [7.145, 10.865, 1.859], [3.626, 9.075, 7.035], [7.029, 4.829, 0.896], [13.414, 5.888, 5.274], [6.666, 0.533, 8.602], [12.608, 0.2, 1.846], [10.702, 8.659, 4.973], [0.341, 1.92, 0.09], [9.368, 5.994, 13.22], [0.034, 11.005, 11.409], [5.68, 14.563, 11.95], [1.921, 5.984, 5.762], [8.35, 12.738, 10.361]], "Te": [[8.953, 0.075, 9.537], [12.511, 2.505, 8.592], [8.097, 6.996, 0.111], [14.66, 1.122, 4.884], [11.239, 7.673, 12.966], [3.956, 14.677, 13.61], [7.091, 11.843, 4.131], [4.077, 4.811, 6.349], [14.127, 6.418, 9.756], [14.621, 13.613, 1.594], [8.784, 11.237, 8.408], [1.318, 8.109, 6.976], [4.355, 7.016, 13.037], [12.264, 14.902, 4.324], [4.998, 9.6, 12.296], [12.448, 7.818, 6.627], [8.513, 3.296, 2.204], [7.65, 0.261, 13.627], [4.673, 8.612, 4.805], [0.857, 3.879, 13.609], [5.511, 8.965, 1.563], [5.804, 3.644, 14.02], [2.358, 0.041, 7.799], [10.685, 13.838, 0.963], [2.75, 2.555, 12.042], [2.897, 4.354, 9.861], [11.608, 4.216, 4.663], [2.296, 11.436, 0.139], [3.615, 11.44, 7.804], [9.676, 11.869, 12.307], [2.203, 1.811, 1.8], [5.493, 0.222, 2.008], [7.74, 5.966, 11.255], [14.983, 8.828, 12.667], [1.699, 6.518, 11.027], [10.575, 3.895, 7.19], [11.515, 0.869, 12.122], [7.911, 6.145, 5.544], [11.226, 8.031, 10.246], [4.991, 1.796, 4.198], [5.318, 7.968, 8.585], [8.364, 3.416, 10.385], [0.032, 0.677, 10.961], [13.103, 2.557, 1.126], [2.202, 12.266, 11.446], [10.196, 3.702, 13.896], [8.58, 8.923, 9.928], [2.629, 7.189, 0.239], [0.08, 4.483, 6.578], [0.118, 14.694, 13.899], [2.931, 13.334, 3.946], [12.861, 4.216, 10.738]]}}, "structure_relaxed_by_dft": {"cubic_cell_side_angstrom": 15.108, "positions_angstrom": {"Ge": [[7.855, 2.847, 12.915], [10.12, 14.363, 13.528], [13.101, 14.12, 11.124], [4.799, 10.647, 14.884], [6.764, 4.074, 4.019], [1.148, 13.814, 9.703], [2.046, 13.014, 6.367], [7.853, 14.094, 2.736]], "Se": [[10.773, 7.65, 3.018], [8.647, 8.821, 5.976], [5.331, 1.059, 10.306], [14.849, 12.346, 6.305], [12.621, 10.239, 0.772], [8.752, 0.475, 4.528], [13.431, 12.15, 12.494], [6.219, 12.655, 10.879], [14.874, 9.205, 3.651], [11.235, 10.855, 4.377], [12.495, 13.504, 8.885], [1.769, 6.006, 3.553], [7.051, 2.402, 7.388], [9.318, 10.634, 0.958], [5.366, 5.325, 2.433], [14.01, 6.658, 1.358], [14.619, 10.366, 9.361], [6.215, 14.11, 7.015], [6.387, 12.383, 0.24]], "Si": [[14.518, 12.5, 8.547], [1.219, 15.089, 3.137], [5.582, 6.921, 6.28], [1.116, 9.313, 15.041], [14.779, 6.91, 3.515], [14.385, 8.944, 1.437], [10.958, 9.836, 2.355], [6.907, 0.785, 5.742], [7.212, 10.953, 1.903], [3.608, 9.166, 7.043], [7.031, 4.894, 0.932], [13.501, 5.95, 5.312], [6.82, 0.502, 8.64], [12.751, 0.265, 1.83], [10.696, 8.709, 5.057], [0.436, 1.912, 15.107], [9.467, 6.036, 13.437], [0.052, 11.045, 11.483], [5.751, 14.617, 11.947], [1.91, 6.036, 5.845], [8.484, 12.841, 10.432]], "Te": [[9.071, 0.094, 9.684], [12.628, 2.458, 8.492], [8.184, 7.051, 0.2], [14.821, 1.249, 4.751], [11.299, 7.748, 13.143], [4.024, 14.701, 13.613], [7.034, 11.934, 4.176], [4.093, 4.847, 6.343], [14.176, 6.398, 9.893], [14.754, 13.751, 1.576], [8.917, 11.303, 8.495], [1.317, 8.15, 7.098], [4.374, 7.068, 13.316], [12.398, 0.035, 4.327], [4.765, 9.648, 12.453], [12.379, 7.744, 6.726], [8.551, 3.354, 2.196], [7.635, 0.289, 13.651], [4.569, 8.667, 4.783], [1.0, 3.841, 13.574], [5.626, 8.999, 1.562], [5.749, 3.733, 14.169], [2.387, 0.009, 7.873], [10.687, 14.19, 1.018], [2.857, 2.428, 12.051], [2.934, 4.237, 9.824], [11.821, 4.237, 4.505], [2.347, 11.469, 0.321], [3.665, 11.542, 7.786], [9.77, 12.019, 12.442], [2.282, 1.795, 1.717], [5.588, 0.297, 2.061], [7.689, 6.124, 11.596], [0.072, 8.869, 12.753], [1.693, 6.354, 11.01], [10.679, 3.646, 6.936], [11.654, 0.856, 12.215], [7.901, 6.155, 5.582], [11.234, 8.068, 10.419], [5.065, 1.787, 4.289], [5.359, 8.064, 8.536], [8.157, 3.692, 10.446], [0.074, 0.66, 11.087], [13.316, 2.582, 1.014], [2.23, 12.302, 11.515], [10.132, 3.628, 13.951], [8.637, 9.006, 10.008], [2.595, 7.302, 0.382], [0.053, 4.552, 6.67], [0.183, 14.751, 13.985], [3.017, 13.502, 4.008], [12.717, 4.217, 10.628]]}}, "run_times": ["melt and quench on a learned NEP in LAMMPS, and an anneal on PET-MAD-S 1.6, 6 runs (100 atoms): 646 to 673 s each on 4 vCPUs (Intel Xeon).", "r²SCAN+rVV10 relaxation in VASP, 6 runs (100 atoms): 385 to 1,511 s each on 16 vCPUs (AMD EPYC, Intel Xeon).", "r²SCAN response to a field in VASP, 3 runs (100 atoms): 1,312 to 2,817 s each on 16 vCPUs (AMD EPYC, Intel Xeon).", "r²SCAN+rVV10 force constants in VASP, 3 runs (100 atoms): 691 to 1,182 s each on 16 vCPUs (AMD EPYC, Intel Xeon).", "r²SCAN+rVV10 elastic constants in VASP, 6 runs (100 atoms): 851 to 1,386 s each on 16 vCPUs (AMD EPYC, Intel Xeon).", "HSE06 levels in VASP, 4 runs (100 atoms): 203 to 237 s each on 16 vCPUs (AMD EPYC).", "r²SCAN optical spectrum in VASP, 4 runs (100 atoms): 454 to 1,099 s each on 16 vCPUs (AMD EPYC, Intel Xeon).", "r²SCAN response to a field in VASP, with no result: 166 s on 16 vCPUs (AMD EPYC)."]}